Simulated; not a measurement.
{"formula": "Sr2In2O5", "space_group": "Ima2", "property": "band gap under pressure", "method": {"name": "r²SCAN, from cells of slightly less and more volume with the shape and atoms relaxed, at 0 K", "program": "dft", "known_error": "In our tests of r²SCAN on nine mostly stiff crystals without moments, the gap's dE/d ln V was on average 1.0 eV from the measured one and its dE/dP 7 meV per GPa, though a soft crystal's error per GPa can be many times that."}, "notes": ["The remaining notes are on the crystal's structure and ground state.", "The gap of an oxide of Zn, Cd, In or tetravalent Sn in r²SCAN is often half the real one."], "structure": {"cell": {"a": 15.86, "b": 6.066, "c": 5.836}, "sites": [["Sr", "8c", 0.107, 0.0251, 0], ["In", "4a", 0, 0, 0.4864], ["In", "4b", 0.25, 0.5634, 0.028], ["O", "4b", 0.25, 0.6177, 0.3858], ["O", "8c", 0.0162, 0.7441, 0.2403], ["O", "8c", 0.1385, 0.0781, 0.4435]], "relaxed_in": "r²SCAN", "starting_structure": "a measured one from the Crystallography Open Database"}, "values": {"gap_slope_with_pressure_meV_per_GPa": 12.4, "gap_slope_with_log_volume_eV": -1.37, "least_direct_gap_slope_with_log_volume_eV": -1.37, "hydrostatic_bulk_modulus_GPa": 110}, "ground_state": {"method": "r²SCAN", "program": "dft", "energy_above_hull_meV_per_atom": 47, "band_gap_eV": 1.46, "magnetic_order": "none"}, "notes_on_the_results": {"notes": ["With 2% less and more volume (steps of 0.02 in ln V), and the shape and atoms relaxed, the pressure changes by +2.32 and −2.10 GPa, which is a bulk modulus of 110 GPa. Each 1% of volume changes a by 0.36%, b by 0.28% and c by 0.36%.", "The r²SCAN gap changes by +27 meV when squeezed and by −28 meV when stretched, so dE/d ln V is −1.37 eV and dE/dP is 12.4 meV per GPa.", "The gap stays direct, so the least direct gap has nearly the same slope."]}, "run_times": {"this_property": ["r²SCAN relaxation in a fixed cell, 6 runs (18 atoms, 144 k-points): from 31 s (4 steps) to 88 s (7 steps) on 16 vCPUs, summing to 5.6 min.", "r²SCAN single point with band energies, 3 runs (18 atoms, 32 k-points, bands at 31 k-points): 33 to 44 s each on 4 vCPUs (Intel Xeon), summing to 1.9 min.", "Together these used 97 vCPU-minutes."]}}